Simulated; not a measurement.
{"film": "amorphous In–Ga–Zn oxide (In:Ga:Zn = 2:1:2)", "defect": "one added Cl", "series": "Added Cl atoms in amorphous In–Ga–Zn oxide (In:Ga:Zn = 2:1:2), from site to site", "method": "Plane-wave PAW DFT in our DFT code, at the one k-point (¼, ¼, ¼) and at the film's own fixed lattice. r²SCAN found the structures, with the middle of a smooth cutoff at 330 eV in the searches and then at 540 eV. HSE06, DD-PBE0 and HISS are single points at those structures, at 510 eV. DD-PBE0 has 1/ε∞ = 0.265 of exact exchange, by the film's calculated ε∞, and HISS is a double range-separated hybrid. An even number of electrons was relaxed without spin, and then tested for a lower magnetic state in r²SCAN, but not in the hybrids. \"HSE06, relaxed\" is no single point, but has each structure converged again in HSE06. At each charge DFT relaxed starting structures about the site. Where a first round of those gave a form of the wanted sort, with an even number of electrons, a learned potential proposed more. The lowest form of that sort was taken, which needn't be the lowest in the cell. Where hops were searched, it then settled, step by step, into any lower minimum that it reaches with its charge kept, either over less than 0.2 eV or, if that minimum is no hop away, by a way no higher than its lowest hop. The film wasn't annealed about it. Only the ion Cl⁻ was searched, between the film's atoms or in the place of an O that it pushes out. The first starts lay within about 3.5 Å of the chosen O, and were followed wherever they relaxed to. A formation energy has the Fermi level at the same method's conduction edge, counts Cl from ½Cl₂ at rest, and has Kumagai and Oba's correction for a charge's images. The edges are from a 2×2×2 mesh through Γ. Electrons that spread over more than a quarter of the atoms are the band's, and give no value. Atoms' charges and spins, lengths and harmonic wavenumbers are r²SCAN's, the last with all but the defect's own atoms held. A free energy adds the ideal gases, those atoms' modes and an O₂'s spin states, less the chosen O's three modes for each O of the film that those atoms include or replace, and no other change in the film's vibrations or edges. To see whether the glass itself had relaxed, each of r²SCAN's forms was undone and relaxed, which can miss a gain. A form one hop away wasn't, and may include one. It's the end of a hop that was recorded, and others may end lower. In, Ga and Zn count as bonded to O, F or N within 2.65, 2.35 and 2.5 Å, and to Cl within 0.35 more. Two anions are bonded within 2.1 Å, or 2.3 with Cl. A metal's count of O leaves out an added O₂. Its bond to O is broken or made if it passes that length by 0.15 Å on both sides. Coordinates are in Å from the middle of the defect's anions, or from the O that has most of a lone hole, as are a form's distances to the chosen site and to other forms. The film's change leaves out any atom that is added or taken out, with its bonds.", "film's_making": "The film is modelled by 7 cubic, periodic and stoichiometric cells of 161 atoms, with no surface and no hydrogen of their own. A learned potential cooled each from a melt, at 10 K/ps from 1,900 to 700 K, at no pressure. 1 more of this film's cells was dropped for beginning to crystallise. r²SCAN relaxed the cells to zero pressure, though a cube keeps a shear stress of about 1 GPa, and aged them: it put a vacancy (neutral, and +2) or a proton at each O, or a hydride beside each metal atom, relaxed, undid that and relaxed again, and kept any form that was over 0.04 eV lower with no O–O or metal–metal bond. A wider search can still find lower ones. A sputtered or ALD film isn't made so, and its structure may differ.", "known_errors": "At 30 sites of ten such defects in three compositions, r²SCAN's search was repeated with up to twice the starts and other random shakes. Of their 55 forms, 51 kept their energy within 0.05 eV. The other four differed by 0.3 to 0.5 eV (20 to 35% of r²SCAN's mean gap), two each way, so a search can miss a lower form. In cells four times as large, relaxed again in r²SCAN at the lower cutoff and with no new search, 55 formation energies moved by 0.13 eV, and 39 levels by 0.12 (root mean squares; both about 9% of that gap). Those of charged added O, of two holes and of two trapped electrons moved by up to 0.5. At the same structures, 16 r²SCAN levels differed in VASP by 0.04 eV, and 47 formation energies by 0.08 (root mean squares; 3 and 6% of that gap).", "lab_check": "No energy or level of this defect in an amorphous film was compared with a measurement, so those and their trends with composition are unchecked. In crystals, the enthalpies of making ZnCl₂, GaCl₃ and InCl₃ from their metals' oxides and Cl₂, with O₂ given off, were compared with measured ones, at 298 K and with r²SCAN's harmonic modes. HSE06's were 0.06 eV off for each Cl (a root mean square; 25% of these small enthalpies), within our bar of 0.2 eV, r²SCAN's 28%, DD-PBE0's 24% and HISS's 9%. HSE06's changes between metals were off by 12% of the measured changes, within our bar of 50%. None has dispersion, which would lower these open crystals, so errors may cancel there. HSE06's gap of amorphous InGaZnO₄ is 21% under measured ones, and DD-PBE0's and HISS's are 8 to 9% over.", "cell": {"atoms": "In28 Ga14 Zn28 O91", "side_Å": 12.74, "film's_density_g/cm³": 6.03}, "site": "cell 1, site 81, an O that was chosen at random, apart from its cell's others", "cell's_gap_eV": {"r²SCAN": 1.28, "HSE06": 2.4, "DD-PBE0": 3.24, "HISS": 3.3, "HSE06, relaxed": 2.45}, "calculated_static_permittivity_in_the_correction": 13.2, "charges": [{"charge": "−1", "starting_structures": "45", "it_is": "a chloride ion", "its_anions": [{"atom": "Cl", "its_metals_(and_how_many_O_each_has)": "Zn at 2.45 Å (4 O), In at 2.58 Å (5 O), Zn at 2.63 Å (4 O), In at 2.76 Å (5 O)", "Bader_charge_e": -0.7}], "from_the_chosen_site_Å": 4.64, "film's_change": {"furthest_move": "O by 0.90 Å", "move_over_0.5_Å": "1 O", "bonds_broken": "1 Zn–O", "bonds_made": "1 Zn–O"}, "atoms_within_3.5_Å_xyz": "Cl 0.00 0.00 0.00; Zn 2.20 -1.09 0.04; In -2.18 0.86 -1.08; Zn -0.60 1.88 1.74; In 0.08 -1.37 2.40; O 0.12 -2.73 0.78; O 0.79 2.83 0.59; O 2.90 0.73 -0.36; O -2.39 1.53 1.01; O 1.82 -1.06 -2.17; O -1.26 0.27 -2.85; O 0.18 0.65 3.10; Zn 0.02 -1.08 -3.00; O -2.94 -1.08 -0.71; O 2.17 -1.17 2.08; Ga 2.40 0.76 -2.12; Ga 0.28 3.13 -1.20", "its_own_atoms'_wavenumbers_cm⁻¹": [274, 187, 181], "formation_energy_eV": {"r²SCAN": -0.54, "HSE06": -0.4, "DD-PBE0": -0.8, "HISS": -0.9, "HSE06, relaxed": -0.44}, "of_which_the_images'_correction_in_r²SCAN_eV": 0.1, "to_add_for_a_free_energy_eV": {"against": "1 bar of Cl₂", "100 °C": 0.35}}], "note_on_the_runs": "A run of rough relaxations has up to four, with the time of all and the steps of the longest.", "run_times": ["rough r²SCAN relaxations of a search, in our DFT code, 13 runs (161 to 162 atoms): 98 to 680 s each on 4 vCPUs (AMD EPYC, Intel Xeon).", "relaxations with a learned potential, and not DFT (162 atoms): 7 s on one shared H100.", "r²SCAN relaxation and single point, in our DFT code (162 atoms): 150 s on 8 vCPUs (AMD EPYC).", "single points in HSE06, DD-PBE0, HISS, with the search for lower states, in our DFT code (162 atoms): 42 s on one H100.", "HSE06 relaxation and single point, in our DFT code (162 atoms): 37 s on one H100.", "r²SCAN force constants by finite differences, in our DFT code, 2 runs (161 to 162 atoms): 152 to 507 s each on 8 vCPUs (AMD EPYC, Intel Xeon).", "the molecule Cl₂ in each method, with its modes, in our DFT code (2 atoms): 120 s on 8 vCPUs (AMD EPYC).", "rough r²SCAN relaxations of a search, in our DFT code (161 atoms): 8 s on one H200.", "r²SCAN relaxation and single point, in our DFT code (161 atoms): 17 s on one H200.", "single points in HSE06, DD-PBE0, HISS, with the search for lower states, in our DFT code (161 atoms): 44 s on one H200.", "HSE06 relaxation and single point, in our DFT code (161 atoms): 26 s on one H200.", "single points in r²SCAN, HSE06, DD-PBE0, HISS, with the search for lower states, in our DFT code (161 atoms): 134 s on one H200.", "single points in HSE06, with the search for lower states, in our DFT code (161 atoms): 34 s on one H200."]}